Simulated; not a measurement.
{"formula": "Ni5Ir", "space_group": "P4/mmm", "property": "relaxed structure and formation energy", "method": {"name": "r²SCAN", "program": "dft", "known_error": "On magnetic metals in our tests, it missed measured formation enthalpies by 0.08 eV per atom and volumes by 2% on average. Its competing phases and elements may have used any of our builds. Put on one zero, their energies agreed within 0.13 meV per atom in nine of ten, but about one magnetic run in fifty ended in another state."}, "notes": ["A learned potential took the relaxation's first steps, and DFT finished it. No distortion of lower symmetry was looked for, except any that an order of spins or orbitals brings, so the crystal may be unstable against one.", "The values with spin–orbit coupling rest on a further run, with no atom moved and the spins started along c. All the others leave it out.", "The hull is built from a list of measured and predicted phases of these elements, in the same method. Most of those were relaxed by a learned potential and then loosely by DFT, which in a few left the potential's cell as it was.", "In our tests the cohesive energies of 22 transition metals missed by 0.4 eV per atom on average, and a compound carries its elements' errors in proportion.", "The states at the Fermi level are averaged over about 0.1 eV.", "A label such as Ni1 counts that element's sites, in the structure's order.", "The formation energy is relative to ferromagnetic fcc Ni and fcc Ir.", "r²SCAN can give a metal moments that are too large, or that the real one lacks, and can choose the wrong order."], "structure": {"cell": {"a": 2.556, "c": 10.404}, "sites": [["Ni", "1a", 0, 0, 0], ["Ni", "2g", 0, 0, 0.3218], ["Ni", "2h", 0.5, 0.5, 0.1587], ["Ir", "1d", 0.5, 0.5, 0.5]], "relaxed_in": "r²SCAN", "before_relaxation": {"source": "a calculated one from the Alexandria database", "space_group": "P4/mmm", "cell": {"a": 2.586, "c": 10.448}, "sites": [["Ni", "1a", 0, 0, 0], ["Ni", "2g", 0, 0, 0.3234], ["Ni", "2h", 0.5, 0.5, 0.1598], ["Ir", "1d", 0.5, 0.5, 0.5]]}}, "values": {"formation_energy_eV_per_atom": 0.05, "energy_above_hull_meV_per_atom": 57, "cohesive_energy_eV_per_atom": 5.01, "band_gap_eV": 0.0, "states_at_fermi_level_per_eV_per_atom": 1.19, "unenhanced_sommerfeld_coefficient_mJ_per_K2_per_mol_of_atoms": 2.81, "density_g_per_cm3": 11.86, "volume_Å3_per_atom": 11.33, "magnetic_order": "ferromagnetic", "kind_of_order_is_decided_in_this_method": true, "net_moment_μB_per_formula_unit": 4.4, "formation_energy_with_spin_orbit_eV_per_atom": 0.045, "band_gap_with_spin_orbit_eV": 0.0, "states_at_fermi_level_with_spin_orbit_per_eV_per_atom": 1.25, "dimensions_of_bonding": 3, "is_polar": false, "nearest_neighbours_Å": {"Ni–Ni": 2.45, "Ir–Ir": 2.56}, "neighbours": {"Ni1": "12 Ni (8 at 2.45 and 4 at 2.56 Å) [cuboctahedron]", "Ni2": "8 Ni (4 at 2.48 and 4 at 2.56 Å) and 4 Ir at 2.59 Å [cuboctahedron]", "Ni3": "12 Ni (4 at 2.45, 4 at 2.48 and 4 at 2.56 Å) [cuboctahedron]", "Ir": "4 Ir at 2.56 Å and 8 Ni at 2.59 Å [cuboctahedron]"}, "lowest_mixture_of_other_formulas": [{"formula": "Ni", "share_of_atoms": 0.667}, {"formula": "NiIr", "space_group": "I4_1/amd", "share_of_atoms": 0.333, "formation_energy_eV_per_atom": -0.021, "structure_is_from": "Alexandria"}], "energy_above_that_mixture_meV_per_atom": 57}, "notes_on_the_results": {"notes": ["Another structure of this formula, one from Alexandria in space group C2/m, lies 42 meV per atom below the crystal. That structure has a formation energy of 0.008 eV per atom and 11.3 Å³ per atom, and is listed with 6 atoms in its primitive cell. On its own mesh of k-points, that structure's gap is zero in r²SCAN."]}, "run_times": {"relaxation_and_ground_state": ["The learned potential PET-OMat, first guess at the structure, which DFT may not use (6 atoms): 6 s on 4 vCPUs (AMD EPYC).", "r²SCAN single point, 21 runs: from 7 s (6 atoms, 243 k-points, spin-polarised) to 2.3 min (12 atoms, 338 k-points, spin-polarised, light settings) on 4 vCPUs, summing to 12 min.", "r²SCAN single point, 13 runs (12 atoms, spin-polarised): from 8 s (324 k-points, light settings) to 52 s (384 k-points, light settings) on 16 vCPUs, summing to 3.8 min.", "r²SCAN relaxation, 5 runs (spin-polarised): from 12 s (6 atoms, 600 k-points, 5 steps) to 38 s (12 atoms, 784 k-points, 5 steps) on 16 vCPUs, summing to 2.0 min.", "r²SCAN single point with band energies (6 atoms, 1,568 k-points, bands at 313 k-points, spin-polarised): 21 s on 16 vCPUs (Intel Xeon).", "r²SCAN single point with density of states (6 atoms, 363 k-points, 2,904-point k-mesh for the density of states, spin-polarised): 51 s on 4 vCPUs (Intel Xeon).", "r²SCAN+SOC single point with density of states (6 atoms, 363 k-points, 2,904-point k-mesh for the density of states): 15 s on 16 vCPUs (AMD EPYC).", "Together these used 2.6 vCPU-hours."]}}